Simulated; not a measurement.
{"formula": "RbPH2Cl8", "space_group": "P-1", "property": "refractive index and optical absorption", "method": {"name": "r²SCAN+rVV10 by independent particles, moved to HSE06's gap, without excitons, local fields, phonons or spin–orbit coupling", "program": "dft", "known_error": "In our tests on 54 crystals with direct gaps over 1.2 eV, it missed the refractive index measured below the gap by 3% on average, while Abbe numbers were about a quarter too high, and absorption near the edge was often only half the measured."}, "notes": ["The onsets share the error of HSE06's gap. In our tests on 150 semiconductors to which it gave 1 to 4 eV, HSE06 missed the measured gap by 0.3 eV on average, and was up to about 1 eV too narrow in ionic ones.", "Coordinates of k are in the reciprocal axes of the conventional cell.", "The remaining notes are on the crystal's structure and ground state.", "The gap of a halide in r²SCAN+rVV10 is typically 25 to 35% too narrow, by our tests."], "caution": "The crystal's structure or ground state is in some doubt; see the notes after the results.", "structure": {"cell": {"a": 6.086, "b": 6.193, "c": 7.589, "alpha": 74.53, "beta": 83.72, "gamma": 83.23}, "sites": [["Rb", "1a", 0, 0, 0], ["P", "1g", 0, 0.5, 0.5], ["H", "2i", 0.3913, 0.2112, 0.2759], ["Cl", "2i", 0.0959, 0.5413, 0.7544], ["Cl", "2i", 0.1999, 0.1765, 0.5463], ["Cl", "2i", 0.2811, 0.6663, 0.3562], ["Cl", "2i", 0.4594, 0.2092, 0.1075]], "relaxed_in": "r²SCAN+rVV10", "starting_structure": "a calculated one from the Alexandria database"}, "values": {"refractive_index_at_long_wavelengths": 1.75, "electronic_permittivity": 3.07, "refractive_index_at_589_nm": 1.78, "refractive_index_at_589_nm_by_polarisation": {"at 41° from a": 1.76, "at 29° from b": 1.77, "at 25° from c": 1.82}, "birefringence_at_long_wavelengths": 0.06, "birefringence_at_589_nm": 0.062, "abbe_number": 32, "onset_of_direct_absorption_at_1_per_μm_eV": 3.54, "onset_above_band_gap_eV": 0.2, "onset_of_direct_absorption_at_10_per_μm_eV": 4.18, "direct_absorption_at_589_nm_per_μm": 0, "efficiency_of_an_ideal_solar_cell_0.5_μm_thick_by_direct_absorption_percent": 1.0}, "ground_state": {"method": "r²SCAN+rVV10", "program": "dft", "energy_above_hull_meV_per_atom": 23, "magnetic_order": "none"}, "notes_on_the_results": {"notes": ["Every transition is moved up by 1.02 eV, which makes the least direct gap 3.47 eV, as in HSE06. The band gap in HSE06 is 3.35 eV, and without phonons nothing is absorbed between the two.", "The transition across r²SCAN+rVV10's least direct gap, at the zone-boundary point k = (0.5, 0.5, 0), is forbidden or nearly so: its Kane energy 2|p|²/m is under 0.01 eV. No transition at that point up to 3.0 eV higher has a mean Kane energy of 1 eV.", "Some polarisation reaches 1 per μm at 3.51 eV, and at 3.68 eV all of them do, a spread of 0.17 eV. The first polarisation lies at 12° from c and the last at 31° from b, 83° apart.", "Up to 10 eV, the mean ε₂, smoothed by 0.1 eV, has peaks of 0.69 at 4.2 eV, 0.60 at 7.2 eV and 7.4 at 8.8 eV.", "The remaining notes are on the crystal's structure and ground state.", "The crystal's strongest bonds, judged by their lengths, formed layers before its relaxation, and now form a three-dimensional network."]}, "run_times": {"this_property": ["HSE06 single point with band energies (12 atoms, 45 k-points, bands at 8 k-points): 16 s on 16 vCPUs (Intel Xeon).", "r²SCAN+rVV10 single point with independent-particle optics (12 atoms, 72 k-points, 36-point k-mesh for the optics, 88 bands, k·p interpolation between the k-points): 24 s on 16 vCPUs (Intel Xeon).", "r²SCAN+rVV10 single point with independent-particle optics (12 atoms, 72 k-points, 1 k-point for the optics, 21 empty bands): 19 s on 16 vCPUs (Intel Xeon).", "Together these used 16 vCPU-minutes."]}}